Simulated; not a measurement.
{"formula": "CsAg2LaCl6", "space_group": "C2/c", "property": "Bader charges", "method": {"name": "r²SCAN+rVV10, with Bader's analysis of the density", "program": "our DFT code", "known_error": "In our tests on over 100 crystals, our DFT code's and VASP's mean charges of an element differed by 0.01 e in the median, and by about 0.3 e at most, in perchlorates, where our DFT code's match a calculation with all the electrons."}, "notes": ["Sites are numbered by element in the order of the structure's list, and are given only where an element's atoms differ by 0.05 e or more.", "A Bader charge is not an oxidation state: in a salt it's usually smaller, and in an alloy it also counts how the atoms share the space.", "Our own script averages the atoms' charges, and gives any maximum of the density on a bond between two like atoms of a non-metal or metalloid to those atoms.", "The remaining notes are on the crystal's structure and ground state.", "r²SCAN+rVV10 puts Cu's and Ag's filled d levels too high, so such a compound's gap is typically 1 to 2 eV too narrow, and can close."], "caution": "The crystal's structure or ground state is in some doubt; see the notes after the results.", "values": {"mean_charges_e": {"Cs": 0.86, "Ag": 0.59, "La": 2.12, "Cl": -0.7}, "charges_of_unlike_sites_e": {"Cl1": -0.69, "Cl2": -0.73, "Cl3": -0.67}, "mean_basin_volumes_Å3": {"Cs": 36.8, "Ag": 24.6, "La": 21.1, "Cl": 32.3}}, "structure": {"cell": {"a": 11.186, "b": 14.449, "c": 7.933, "beta": 99.32}, "sites": [["Cs", "4e", 0, 0.0783, 0.25], ["Ag", "8f", 0.1939, 0.4317, 0.0705], ["La", "4e", 0, 0.7294, 0.25], ["Cl", "8f", 0.0956, 0.2718, 0.0901], ["Cl", "8f", 0.1415, 0.1244, 0.6636], ["Cl", "8f", 0.1716, 0.4192, 0.7374]], "relaxed_in": "r²SCAN+rVV10", "starting_structure": "a calculated one from the Alexandria database"}, "ground_state": {"method": "r²SCAN+rVV10", "program": "our DFT code", "energy_above_hull_meV_per_atom": 131, "magnetic_order": "none"}, "notes_on_the_results": {"notes": ["The basins leave out 5% of the cell, where the density is under 0.001 electrons per bohr³.", "The remaining notes are on the crystal's structure and ground state.", "The crystal's relaxation moved far from the starting structure."]}, "run_times": {"this_property": ["Our DFT code, r²SCAN+rVV10 single point with Bader charges (20 atoms, 75 k-points): 24 s on 16 vCPUs (Intel Xeon)."]}}